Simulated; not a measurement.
{"formula": "Ba2CuMo2F14", "space_group": "C2/c", "property": "orbital make-up of the electronic states", "method": {"name": "r²SCAN+U (U = 2.7 eV on Mo), with Löwdin's projections of the states", "program": "our DFT code", "known_error": "In our tests on eleven compounds of Cr to Ni, VASP's U, which acts on other orbitals than our DFT code's, gave the d states 1 to 9 points more of the valence edge, in one made the lowest empty state another band's, and moved the d states' centre up by up to 0.4 eV and the anion's p down by up to 0.6 in the five where those were compared, while another choice of orbitals often changes a share by 10 to 60% of itself."}, "notes": ["Our DFT code projects the states on free atoms' orbitals, made orthogonal by Löwdin's method, and our own script averages over energy, so counts and shares are approximate.", "A shell's centre is the mean energy of the middle 80% of its filled states, over all its element's atoms, and its marks are the means around their 10% and 90% points. Its count includes its share of the bonds, so a formally empty shell has one too.", "What a shell has below the lowest energy that is counted, as in the 2s bands of N, O and F, is left out, so its count can be short.", "Energies are from the valence-band top, and states are counted down to −12 eV, or −17 for Ba 5p. A shell may have gaps between its marks, so its centre is a mean and needn't be a level. Weight in a distant band can pull a mark far out, and the centre too.", "The U lowers the filled states of the shell that it acts on and raises the empty ones, so these figures depend on its size.", "The shares of the highest filled and the lowest empty state are means over any states that are degenerate with them. Those within 0.3 eV can differ, since a flatter band nearby can outweigh that state.", "The rest of the states lies in shells that aren't named, such as most elements' outer s, or in no orbital, as between the atoms. Most metals' empty p shells aren't projected on, so their neighbours' counts and shares take in part of that weight.", "The empty d shell of Ba is projected on for the shares, and not for the counts.", "The d shell of Ba is wide enough to take in part of the neighbours' states, so its weight in the filled states can be too high.", "These states are calculated without spin–orbit coupling, which would split Ba 5p.", "The remaining notes are on the crystal's structure and ground state.", "The gap in r²SCAN+U may be too narrow, but a U on Mo or W can also open a gap in a crystal that is really a metal.", "r²SCAN+U can choose the wrong magnetic order, or give one to a crystal that really has none."], "caution": "The crystal's structure or ground state is in some doubt; see the notes after the results.", "values": {"filled_shells": {"Ba 5p": {"electrons_per_atom": 6.0, "centre_eV": -10.8, "lower_mark_eV": -10.9, "upper_mark_eV": -9.8}, "Cu 3d": {"electrons_per_atom": 9.1, "centre_eV": -1.61, "lower_mark_eV": -4.5, "upper_mark_eV": -0.5}, "Mo 4d": {"electrons_per_atom": 3.4, "centre_eV": -3.84, "lower_mark_eV": -6.2, "upper_mark_eV": -0.1}, "F 2p": {"electrons_per_atom": 5.6, "centre_eV": -4.05, "lower_mark_eV": -5.8, "upper_mark_eV": -2.4}}, "shares_within_0.3_eV_of_the_valence_band_top_percent": {"Mo 4d": 51, "F 2p": 34, "Cu 3d": 11, "Ba 5d": 1, "the rest": 3}, "shares_within_0.3_eV_of_the_conduction_band_bottom_percent": {"Cu 3d": 39, "Mo 4d": 34, "F 2p": 22, "Ba 5d": 1, "the rest": 5}, "shares_of_the_highest_filled_state_percent": {"Mo 4d": 54, "F 2p": 39, "Cu 3d": 4, "Ba 5d": 1, "the rest": 2}, "shares_of_the_lowest_empty_state_percent": {"Cu 3d": 64, "F 2p": 20, "Mo 4d": 8, "Ba 5d": 2, "the rest": 6}, "other_spins_edge_below_the_valence_band_top_eV": 0.61, "other_spins_edge_above_the_conduction_band_bottom_eV": 1.32, "top_and_bottom_have_opposite_spins": false}, "structure": {"cell": {"a": 14.283, "b": 5.253, "c": 15.427, "beta": 93.82}, "sites": [["Ba", "8f", 0.1823, 0.4318, 0.1236], ["Cu", "4a", 0, 0, 0], ["Mo", "8f", 0.1198, 0.4707, 0.374], ["F", "8f", 0.0061, 0.4337, 0.6591], ["F", "8f", 0.0614, 0.0752, 0.1044], ["F", "8f", 0.077, 0.3094, 0.486], ["F", "8f", 0.1365, 0.1732, 0.3062], ["F", "8f", 0.1415, 0.2252, 0.948], ["F", "8f", 0.1808, 0.3451, 0.7783], ["F", "8f", 0.2502, 0.0929, 0.5791]], "relaxed_in": "r²SCAN+U (U = 2.7 eV on Mo)", "starting_structure": "a calculated one from the Materials Project"}, "ground_state": {"method": "r²SCAN+U", "program": "our DFT code", "energy_above_hull_meV_per_atom": 49, "magnetic_order": "ferrimagnetic", "kind_of_order_is_decided_in_this_method": false}, "notes_on_the_results": {"notes": ["The highest energy at which Ba 5p holds most of the states is −10.65 eV, and the next band begins 4.05 eV above that.", "The remaining notes are on the crystal's structure and ground state.", "The magnetic order is undecided, since the lowest states are too close to rank with confidence.", "The electrons with a U may settle in several states, and this is the lowest that a search found in this cell."]}, "run_times": {"this_property": ["Our DFT code, r²SCAN+U single point with density of states, 2 runs (38 atoms, 75 k-points, 484-point k-mesh for the density of states, spin-polarised): 5.2 to 5.8 min each on 16 vCPUs (AMD EPYC).", "Of these, the runs added for the analysis of the shells (methods run: r²SCAN+U) used 83 vCPU-minutes.", "Of these, the runs added for the analysis of the band edges (methods run: r²SCAN+U) used 94 vCPU-minutes.", "A calculation may also rest on runs that weren't added for it."]}}